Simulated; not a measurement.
{"formula": "BaCa2Pt9", "space_group": "R-3m", "property": "electric field gradients and quadrupole couplings", "method": {"name": "r²SCAN", "program": "dft", "known_error": "These runs use's own PAW data, which differ from the ground state's."}, "notes": ["The gradients are for atoms at rest. Vzz is the tensor's principal value of largest size. A coupling is the size of eQVzz/h, for the isotope's tabulated quadrupole moment Q (Stone, IAEA, INDC(NDS)-0833, 2021). A site's number counts its element's sites in the structure's order.", "Spin–orbit coupling is left out, which can move the gradients at and beside Pt. In our tests it moved some heavy elements' by next to nothing, and Bi's in Bi₂Se₃ by over half."], "caution": "Some of these results are doubtful; see the notes after them.", "structure": {"cell": {"a": 5.471, "c": 26.322}, "sites": [["Ba", "3a", 0, 0, 0], ["Ca", "6c", 0, 0, 0.1418], ["Pt", "3b", 0, 0, 0.5], ["Pt", "6c", 0, 0, 0.3315], ["Pt", "18h", 0.1653, 0.8347, 0.2482]], "relaxed_in": "r²SCAN", "starting_structure": "a calculated one from the Alexandria database"}, "values": {"sites": {"Ba": {"Vzz_1e21_V_per_m2": 12.4, "asymmetry": 0.0, "isotope": "137Ba", "quadrupole_coupling_size_MHz": 70.6, "highest_NQR_line_MHz": 35.3}, "Ca": {"Vzz_1e21_V_per_m2": 0.4, "asymmetry": 0.0, "isotope": "43Ca", "quadrupole_coupling_size_MHz": 0.39, "highest_NQR_line_MHz": 0.084}, "Pt1": {"Vzz_1e21_V_per_m2": -20.7, "asymmetry": 0.0, "Vzz_axis": "along c"}, "Pt2": {"Vzz_1e21_V_per_m2": -16.9, "asymmetry": 0.0, "Vzz_axis": "along c"}, "Pt3": {"Vzz_1e21_V_per_m2": -19.6, "asymmetry": 0.63, "Vzz_axis": "at 36° to its shortest bond (to Pt)"}}}, "ground_state": {"method": "r²SCAN", "program": "dft", "energy_above_hull_meV_per_atom": 0, "magnetic_order": "none"}, "notes_on_the_results": {"notes": ["By Löwdin's projections in the DFT code, Pt1's d orbitals hold 8.96 electrons, and dxy + dx²−y² − (dxz + dyz)/2 − dz² is +0.24, with z along the axis of Vzz; Pt2's d orbitals hold 9.07 electrons, and dxy + dx²−y² − (dxz + dyz)/2 − dz² is +0.20, with z along the axis of Vzz; Pt3's d orbitals hold 8.99 electrons, and dxy + dx²−y² − (dxz + dyz)/2 − dz² is +0.20, with z along the axis of Vzz. These counts move charge from anions to cations, so they compare only between sites with like neighbours, and to about 0.03 electron. A positive imbalance makes Vzz more positive, but uneven p orbitals, which aren't counted, often outweigh it.", "The gradient at Pt1, Pt2 and Pt3 is what is left of large parts that cancel.", "At Ba and Ca, a coarser mesh of k-points may change the gradient by up to a quarter, or by 0.04 × 10²¹ V/m² where it is small.", "We haven't compared a gradient at Pt1, Pt2 and Pt3 with measurement, so the known error doesn't cover it."]}, "run_times": {"this_property": ["r²SCAN single point with electric field gradients (12 atoms, 864 k-points): 2.0 min on 4 vCPUs (Intel Xeon).", "r²SCAN single point with electric field gradients on a coarser k-mesh as a check (12 atoms, 500 k-points): 33 s on 4 vCPUs (Intel Xeon).", "r²SCAN single point (12 atoms, 500 k-points): 34 s on 4 vCPUs (AMD EPYC).", "Together these used 13 vCPU-minutes."]}}